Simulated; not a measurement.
{"formula": "Sr2NiMoO6", "space_group": "Fm-3m", "property": "effective masses", "method": {"name": "r²SCAN+U without spin–orbit coupling or phonons, as the bare bands' conductivity masses, averaged over each edge's carriers at 300 K", "program": "The DFT code and BoltzTraP2 26.3.1", "known_error": "We have no test on magnets, whose masses depend strongly on the functional and the U."}, "notes": ["The distance to the next band is the least at one k-point, among the states within 0.1 eV of the edge.", "The masses are averaged over magnetic domains.", "The moments are held in their order, which a real crystal may have lost at 300 K. Another order, even of nearly the same energy, can halve or double a heavy mass.", "These masses can depend strongly on the U, and with the same U two codes differed by a quarter in one of our tests. Real carriers in such a crystal may hop as small polarons, which are left out.", "The remaining notes are on the crystal's structure and ground state.", "A measured crystal that otherwise matches it is reported with a distortion to a lower symmetry, which the calculated one lacks.", "A real form can lie above another if it is made at high pressure or temperature. DFT can also misrank two forms, as r²SCAN puts rutile above anatase, and hcp Co above bcc.", "In our tests on oxides of divalent Mn or Ni, the gap in r²SCAN with a U was mostly too narrow, by up to 1.8 eV.", "r²SCAN+U can choose the wrong magnetic order, or give one to a crystal that really has none."], "structure": {"cell": {"a": 7.878}, "sites": [["Sr", "8c", 0.25, 0.25, 0.25], ["Ni", "4a", 0, 0, 0], ["Mo", "4b", 0.5, 0.5, 0.5], ["O", "24e", 0.2579, 0, 0]], "relaxed_in": "r²SCAN+U (U = 2.4 eV on Ni and 2.7 eV on Mo)", "starting_structure": "a calculated one from the Materials Project"}, "values": {"electron_mass_mₑ": 2.7, "electron_density_of_states_mass_mₑ": 6.0, "effective_density_of_conduction_states_at_300_K_per_cm3": 3.7e+20, "distance_to_the_next_conduction_band_of_its_spin_eV": 0.07, "hole_mass_mₑ": 2.8, "hole_density_of_states_mass_mₑ": 13, "effective_density_of_valence_states_at_300_K_per_cm3": 1.2e+21, "distance_to_the_next_valence_band_of_its_spin_eV": 0.0}, "ground_state": {"method": "r²SCAN+U", "program": "dft", "energy_above_hull_meV_per_atom": 6, "magnetic_order": "antiferromagnetic"}, "notes_on_the_results": {"notes": ["Two bands of one spin meet at the valence top.", "The magnetic cell is twice as large as the crystal's primitive cell. That folds the bands, so the next band can be the same one, brought from another wavevector.", "The remaining notes are on the crystal's structure and ground state.", "The crystal lies 6 meV per atom above another structure of this formula, a measured one (COD 4031530) in space group I4/m."]}, "run_times": {"this_property": ["r²SCAN+U single point with band energies, 6 runs (20 atoms, 256 k-points, spin-polarised): from 17 s (bands at 35 k-points) to 53 s (bands at 320 k-points) on 16 vCPUs (AMD EPYC), summing to 3.5 min.", "BoltzTraP2, band interpolation and Boltzmann transport (20 atoms, 28 bands, 567 irreducible k-points): 43 s on 4 vCPUs (AMD EPYC).", "Together these used 59 vCPU-minutes."]}}